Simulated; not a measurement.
{"formula": "BaAu8Zn4", "space_group": "I4/mmm", "property": "Mössbauer parameters", "of": {"nucleus": "197Au"}, "method": {"name": "r²SCAN", "program": "dft", "known_error": "Those of linear gold(I) were 11 to 38% too small, and those of square-planar gold(III) up to 1.9 mm/s off, most of all where the measured one is near zero."}, "notes": ["Spin–orbit coupling is left out, which can move the gradients at and beside Au. In our tests it moved some heavy elements' by next to nothing, and Bi's in Bi₂Se₃ by over half."], "caution": "Some of these results are doubtful; see the notes after them.", "structure": {"cell": {"a": 9.356, "c": 5.415}, "sites": [["Ba", "2a", 0, 0, 0], ["Au", "8i", 0.342, 0, 0], ["Au", "8j", 0.2749, 0.5, 0], ["Zn", "8f", 0.25, 0.25, 0.25]], "relaxed_in": "r²SCAN", "starting_structure": "a calculated one from the Alexandria database"}, "values": {"sites": {"Au1": {"isomer_shift_mm_per_s": null, "quadrupole_splitting_mm_per_s": 1.15, "Vzz_1e21_V_per_m2": 10.7, "asymmetry": 0.29, "Vzz_axis": "at right angles to c (towards a neighbouring Au)"}, "Au2": {"isomer_shift_mm_per_s": null, "quadrupole_splitting_mm_per_s": -0.9, "Vzz_1e21_V_per_m2": -8.43, "asymmetry": 0.24, "Vzz_axis": "at right angles to c"}}}, "ground_state": {"method": "r²SCAN", "program": "dft", "energy_above_hull_meV_per_atom": 57, "magnetic_order": "none"}, "notes_on_the_results": {"notes": ["The parameters are for atoms at rest. Velocities are for the γ ray of 77.3 keV. The splitting has the sign of eQVzz, for the ground level's tabulated quadrupole moment Q of +547 mb (Stone, IAEA, INDC(NDS)-0833, 2021). A site's number counts its element's sites in the structure's order.", "At Au1 the isomer shift comes out as +1.82 mm/s.", "At Au1, a coarser mesh of k-points changes the quadrupole splitting by 0.07 mm/s.", "At Au2 the isomer shift comes out as +2.02 mm/s.", "At Au2, a coarser mesh of k-points changes the quadrupole splitting by 0.06 mm/s.", "By Löwdin's projections in the DFT code, Au1's d orbitals hold 9.78 electrons, and dxy + dx²−y² − (dxz + dyz)/2 − dz² is +0.01, with z along the axis of Vzz; Au2's d orbitals hold 9.76 electrons, and dxy + dx²−y² − (dxz + dyz)/2 − dz² is +0.02, with z along the axis of Vzz. These counts move charge from anions to cations, so they compare only between sites with like neighbours, and to about 0.03 electron. A positive imbalance makes Vzz more positive, but uneven p orbitals, which aren't counted, often outweigh it.", "The isomer shift is against a source in Pt, from the density at the nucleus by a straight line that is fitted to the measured shifts of 12 sites. It misses those by nearly a fifth of their range, so the shift isn't given as a value."]}, "run_times": {"this_property": ["r²SCAN single point with electric field gradients (13 atoms, 768 k-points): 88 s on 4 vCPUs (Intel Xeon).", "r²SCAN single point with electric field gradients on a coarser k-mesh as a check (13 atoms, 360 k-points): 48 s on 4 vCPUs (Intel Xeon).", "r²SCAN single point (13 atoms, 360 k-points): 43 s on 4 vCPUs (AMD EPYC).", "Together these used 12 vCPU-minutes."]}}